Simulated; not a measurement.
{"formula": "Sr2PtIn", "space_group": "Amm2", "property": "optical response and colour of a metal", "method": {"name": "r²SCAN", "program": "dft", "known_error": "In our tests on 21 metals, its reflectance near 633 nm missed the measured one by 4 percentage points in the median, but by 19 to 28 in copper, TiN and AuAl₂, and in an earlier test by 38 in VN."}, "notes": ["The spectrum is that of independent particles, without local fields or spin–orbit coupling. The free electrons' damping isn't calculated, but taken as 0.1 eV. The transitions between bands are smeared by 0.1 eV, and their lifetimes, which would smooth peaks and dips, are left out.", "A reflectance is a flat surface's at normal incidence, and the colour is that of its mirror reflection in daylight. They and ε are means over polarisations. The film is free-standing and has that mean ε, and the sunlight is AM1.5G. The sphere is far smaller than the wavelength, and a value for a range is a mean over photon energy.", "The lowest plasmon is taken as the first energy at which ε₁ rises through zero with an ε₂ under 2, or under 5 if that zero is sharp. The strongest peak of energy loss can lie far higher."], "structure": {"cell": {"a": 4.605, "b": 4.681, "c": 11.622}, "sites": [["Sr", "2a", 0, 0, 0], ["Sr", "2b", 0.5, 0, 0.2891], ["Pt", "2a", 0, 0, 0.7113], ["In", "2b", 0.5, 0, 0.5886]], "relaxed_in": "r²SCAN", "starting_structure": "a calculated one from the Alexandria database"}, "values": {"unscreened_plasma_energy_of_free_electrons_eV": 3.71, "least_unscreened_plasma_energy_over_polarisations_eV": 2.28, "polarisation_of_plasmon_and_onset": "along a", "lowest_plasmon_eV": 6.47, "interband_onset_eV": null, "reflectance_percent": {"450 nm": 43, "550 nm": 45, "633 nm": 48, "650 nm": 50}, "permittivity_at_633_nm": {"ε1": -4.3, "ε2": 8.3}, "interband_ε2": {"0.5 eV": 53, "0.75 eV": 37, "1 eV": 21, "1.25 eV": 15, "1.5 eV": 14, "2 eV": 7.8, "3 eV": 6.8, "5 eV": 3.5}, "plasmonic_quality_−ε1/ε2_at_633_nm": 0.51, "colour_CIELAB": {"L*": 73, "a*": 1, "b*": 2, "C*": 2}, "sunlight_absorbed_by_an_opaque_piece_percent": 43, "daylight_through_a_10_nm_film_percent": 47, "width_of_hyperbolic_range_eV": 0.0, "absorption_of_a_small_sphere_in_water_um2_per_um3": {"400 to 700 nm": 28, "700 to 1350 nm": 9.9}, "mean_interband_ε2_from_800_to_2500_nm": 27}, "ground_state": {"method": "r²SCAN", "program": "dft", "energy_above_hull_meV_per_atom": 77, "magnetic_order": "none"}, "notes_on_the_results": {"notes": ["The free electrons' plasma energy is 3.71 eV (4.6 along a, 3.9 along b and 2.3 along c). The plasmon is given for light polarised along a, where the crystal conducts best. That polarisation's ε₁ first rises through zero at 4.75 eV, but with an ε₂ of 3.1 that is too damped to count as a plasmon. With such a loss a zero counts only if its width is under a fifth of its energy, and this one's width is 1.72 eV. The lowest zero that is sharp, or has little loss, is the plasmon at 6.47 eV. By axis, the lowest plasmons are: 6.47 eV (a zero at 4.75 eV is too damped) along a, 6.36 eV (a zero at 1.93 eV is too damped) along b and none under 8 eV (a zero at 0.36 eV is too damped) along c.", "Up to 8 eV, the mean ε₂ of the transitions between bands has a local peak of 53 at 0.5 eV. For light polarised along a, the ε₂ of the transitions between bands is already over 1 at 0.3 eV, the lowest energy that is looked at, so no onset is given. A clear window, in which it stays under 1 just above the plasmon, is looked for only where the plasmon lies under 5 eV.", "At 633 nm, by axis, ε is −9.6 + 11i along a, 0.42 + 3.7i along b and −3.7 + 11i along c. Depending on the polarisation, it reflects 66% along a, 24% along b and 52% along c, a contrast of 42 points.", "The absorption of a small sphere of it in water has no strong, clear peak between 0.5 and 5 eV, but rises to 98 μm² per μm³ by 5 eV. The sphere's plasmon needs ε₁ near −3.5 and a small ε₂.", "From 4.39 eV to 6.00 eV, ε₁ is negative for one polarisation and positive for another, and that is the widest of several such stretches. But to count as hyperbolic it has to be larger in size than ε₂ in both, and no such range is 0.05 eV wide. Within that stretch it comes nearest at 5.19 eV, where ε is −1.2 + 3.2i along a, 1.3 + 3.2i along b and −1.2 + 3.0i along c."]}, "run_times": {"this_property": ["r²SCAN single point with independent-particle optics (4 atoms, 504 k-points, 252-point k-mesh for the optics, 77 bands, k·p interpolation between the k-points): 58 s on 4 vCPUs (AMD EPYC)."]}}